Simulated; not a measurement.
{"formula": "Ni2S", "space_group": "Cmc2_1", "property": "Bader charges", "method": {"name": "r²SCAN, with Bader's analysis of the density", "program": "our DFT code", "known_error": "In our tests on over 100 crystals, our DFT code's and VASP's mean charges of an element differed by 0.01 e in the median, and by about 0.3 e at most, in perchlorates, where our DFT code's match a calculation with all the electrons."}, "notes": ["A Bader charge is not an oxidation state: in a salt it's usually smaller, and in an alloy it also counts how the atoms share the space.", "Our own script averages the atoms' charges, and gives any maximum of the density on a bond between two like atoms of a non-metal or metalloid to those atoms.", "Electrons between the atoms, as in an electride, count as an atom's unless the density has a maximum there."], "structure": {"cell": {"a": 3.279, "b": 11.65, "c": 4.057}, "sites": [["Ni", "4a", 0, 0.0638, 0], ["Ni", "4a", 0, 0.2803, 0.2151], ["S", "4a", 0, 0.1235, 0.5032]], "relaxed_in": "r²SCAN", "starting_structure": "a calculated one from the Alexandria database"}, "values": {"mean_charges_e": {"Ni": 0.35, "S": -0.69}, "mean_basin_volumes_Å3": {"Ni": 11.7, "S": 15.3}}, "ground_state": {"method": "r²SCAN", "program": "our DFT code", "energy_above_hull_meV_per_atom": 71, "magnetic_order": "none"}, "run_times": {"this_property": ["Our DFT code, r²SCAN single point with Bader charges (6 atoms, 1,200 k-points): 35 s on 4 vCPUs (AMD EPYC)."]}}